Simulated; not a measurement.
{"formula": "Mg3(TeO3)2Br2", "space_group": "C2/m", "property": "band gap under pressure", "method": {"name": "r²SCAN+rVV10, from cells of slightly less and more volume with the shape and atoms relaxed, at 0 K", "program": "dft", "known_error": "In our tests of r²SCAN on nine mostly stiff crystals without moments, the gap's dE/d ln V was on average 1.0 eV from the measured one and its dE/dP 7 meV per GPa, though a soft crystal's error per GPa can be many times that."}, "notes": ["Its molecules, chains or layers are only weakly bound to one another, so the modulus, and any slope per GPa, is rough.", "The slopes leave out spin–orbit coupling, which can change them.", "The remaining notes are on the crystal's structure and ground state.", "The gap in r²SCAN+rVV10 is typically 20 to 30% too narrow, by our tests."], "caution": "Some of these results are doubtful; see the notes after them.", "structure": {"cell": {"a": 9.495, "b": 6.49, "c": 8.055, "beta": 112.03}, "sites": [["Mg", "2a", 0, 0, 0], ["Mg", "4i", 0.4375, 0, 0.1456], ["Te", "4i", 0.1495, 0, 0.7336], ["Br", "4i", 0.2774, 0, 0.3559], ["O", "4i", 0.3562, 0, 0.8714], ["O", "8j", 0.0839, 0.1951, 0.862]], "relaxed_in": "r²SCAN+rVV10", "starting_structure": "a calculated one, made by putting other elements into a structure from the Materials Project or the Crystallography Open Database and relaxing it with the learned potential PET-OMat"}, "values": {"gap_slope_with_pressure_meV_per_GPa": -127, "gap_slope_with_log_volume_eV": 3.57, "least_direct_gap_slope_with_log_volume_eV": null, "hydrostatic_bulk_modulus_GPa": 28.0}, "ground_state": {"method": "r²SCAN+rVV10", "program": "dft", "energy_above_hull_meV_per_atom": 10, "band_gap_eV": 3.71, "band_gap_with_spin_orbit_eV": 3.66, "magnetic_order": "none"}, "notes_on_the_results": {"notes": ["With 2% less and more volume (steps of 0.02 in ln V), and the shape and atoms relaxed, the pressure changes by +0.63 and −0.49 GPa, which is a bulk modulus of 28.0 GPa. Each 1% of volume changes a by −0.03%, b by 0.12% and c by 0.72%, and the angles too.", "The r²SCAN+rVV10 gap changes by −75 meV when squeezed and by +67 meV when stretched, so dE/d ln V is 3.57 eV and dE/dP is −127.4 meV per GPa.", "The least direct gap changes by −91 meV when squeezed and by +80 meV when stretched. Those make no single slope. The squeezed side alone gives a dE/d ln V of 4.57 eV and the stretched side 3.98, and neither counts as a result.", "In this method a strain lowers the structure's energy, so it is mechanically unstable, and these results are for it with its symmetry kept."]}, "run_times": {"this_property": ["r²SCAN+rVV10 relaxation in a fixed cell, 7 runs (13 atoms, 192 k-points): from 9 s (1 step) to 24 s (5 steps) on 16 vCPUs (Intel Xeon), summing to 2.0 min.", "r²SCAN+rVV10 single point with band energies, 3 runs (13 atoms, 48 k-points): from 7 s (bands at 59 k-points) to 10 s (bands at 53 k-points) on 16 vCPUs (Intel Xeon), summing to 25 s.", "Together these used 39 vCPU-minutes."]}}